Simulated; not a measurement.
{"material": "amorphous Zr₀.₇Zn₀.₃O₁.₂₄N₀.₃₁ on 4H-SiC", "family": "amorphous insulators on GaN and silicon carbide", "design": {"channel": "4H-SiC", "host": "Zr", "guest": "Zn", "share": 0.3, "nitrogen": 0.2}, "what": "one cell of amorphous Zr₀.₇Zn₀.₃O₁.₂₄N₀.₃₁", "formula": "Zn13Zr30N14O52", "method": "Quenched from the melt with the learned potential PET-MAD, which also gave the vibrations, and relaxed with its cell in r²SCAN (our DFT code). The gap with vibrations is from one snapshot, so its difference from the gap at rest is noisy. A gap is at Γ. It passes over one filled level for every 20 anions, and up to as many empty ones that are spread over fewer than ten atoms. The optical permittivity is from r²SCAN in VASP.", "check_against_measurements": {"summary": "Barriers for holes were compared with 18 photoemission values from three groups, mostly of simple oxides on GaN. A change of insulator within one group's values was 0.63 eV off, against 1.03 eV for predicting no change, but among the metal oxides alone it was hardly better than predicting no change. Barriers for electrons failed the same check (1.6 eV off, no better than no change), and oxynitrides, the interface's own dipole and the other properties are unchecked.", "properties": {"barrier for holes": {"bar": "missed, with an error in a change of 0.63 eV, where 0.5 was allowed and predicting no change gives 1.03", "least_change_taken_as_resolved": "0.65 eV"}}, "failed": {"barrier for electrons": "an error in a change of 1.63 eV, against a bar of 0.50 and 1.60 for predicting no change"}}, "known_limit": "Against 12 measured cases on GaN and SiC, ten of this method's conduction edges were within about 0.8 eV, as often high as low. MgO's was about 3 eV too low, and that of an oxide of Al and Ti 1.5 eV too high. So a change in the barrier for electrons between insulators was no better than predicting none.", "caveats": ["By our own rule, a cell is partly crystallised if its cations' strongest Bragg peak is over half a perfect crystal's. Glassy ones have 0.15 to 0.4 of it, and some lie between.", "The hybrid's gaps of these glasses can miss those of real films by about 2 eV either way. Silica's is 9.9 eV against a measured 8.9 (Afanas'ev and Stesmans, 2000), and MgO's barriers on GaN are 2.3 eV for holes and 0.1 for electrons, against a measured 1.2 and 2.8 (Supardan and colleagues, 2019)."], "quench_ps": 14.4, "partly_crystallised": false, "density_g_cm3": 5.27, "optical_permittivity_zz": 4.944, "gap_ev": {"r2scan": 2.99, "hse06": 3.893, "dielectric_dependent_pbe0": 4.251, "dielectric_dependent_pbe0_with_vibrations": 3.964}, "cations": {"Zn": {"anions_around": 4.077, "median_bond_angstrom": 2.029}, "Zr": {"anions_around": 6.1, "median_bond_angstrom": 2.137}}, "largest_force_left_ev_angstrom": 0.033, "structure_from_learned_potential": {"lattice_angstrom": [[11.341, 0.0, 0.0], [0.0, 11.341, 0.0], [0.0, 0.0, 11.341]], "sites_fractional": [["Zn", 0.6722, 0.9137, 0.0859], ["O", 0.1769, 0.6757, 0.7003], ["O", 0.8094, 0.9616, 0.8521], ["Zr", 0.0628, 0.9961, 0.523], ["Zr", 0.8877, 0.4369, 0.7998], ["O", 0.7819, 0.5059, 0.3727], ["N", 0.317, 0.113, 0.1957], ["Zr", 0.4072, 0.941, 0.1661], ["Zr", 0.14, 0.5087, 0.68], ["O", 0.242, 0.0212, 0.5863], ["O", 0.4981, 0.3698, 0.2079], ["O", 0.9938, 0.8055, 0.8892], ["N", 0.7527, 0.3388, 0.1804], ["Zr", 0.7879, 0.4712, 0.0675], ["N", 0.7258, 0.0958, 0.6598], ["Zr", 0.7555, 0.682, 0.3157], ["Zr", 0.2351, 0.2363, 0.5229], ["Zr", 0.5277, 0.8485, 0.8202], ["O", 0.3868, 0.1706, 0.4684], ["O", 0.796, 0.8388, 0.1752], ["N", 0.9598, 0.5683, 0.6963], ["O", 0.3456, 0.8901, 0.3291], ["N", 0.5344, 0.4172, 0.4709], ["Zr", 0.2149, 0.4991, 0.3652], ["Zr", 0.6231, 0.3651, 0.6187], ["O", 0.5481, 0.5324, 0.6877], ["Zn", 0.3347, 0.6084, 0.8851], ["O", 0.7815, 0.0611, 0.2826], ["N", 0.4841, 0.5718, 0.985], ["O", 0.6032, 0.2022, 0.3215], ["N", 0.6429, 0.806, 0.6816], ["Zr", 0.9925, 0.1891, 0.01], ["Zr", 0.9283, 0.9768, 0.2154], ["Zr", 0.5375, 0.0829, 0.6645], ["Zr", 0.6685, 0.6508, 0.5893], ["Zn", 0.5668, 0.6882, 0.0785], ["Zn", 0.2442, 0.1085, 0.0389], ["O", 0.3227, 0.6112, 0.4728], ["O", 0.6929, 0.5967, 0.1675], ["Zr", 0.8952, 0.4979, 0.5198], ["O", 0.831, 0.0938, 0.0519], ["Zn", 0.9903, 0.7263, 0.7379], ["O", 0.1165, 0.1445, 0.4315], ["O", 0.9709, 0.3562, 0.6168], ["Zr", 0.4087, 0.2321, 0.2975], ["Zn", 0.5835, 0.8588, 0.519], ["O", 0.8953, 0.0917, 0.4998], ["O", 0.0259, 0.1256, 0.1815], ["O", 0.9456, 0.8791, 0.6501], ["Zn", 0.1646, 0.1848, 0.2635], ["Zn", 0.7745, 0.9194, 0.6821], ["O", 0.7432, 0.2906, 0.4902], ["Zr", 0.7172, 0.1102, 0.4451], ["O", 0.4074, 0.8204, 0.5339], ["N", 0.5556, 0.0373, 0.1146], ["Zn", 0.9313, 0.7361, 0.1116], ["O", 0.7718, 0.3004, 0.7507], ["O", 0.1802, 0.6491, 0.9808], ["O", 0.4005, 0.9685, 0.7324], ["O", 0.1777, 0.897, 0.791], ["Zr", 0.1536, 0.8252, 0.9761], ["Zr", 0.9829, 0.9746, 0.819], ["O", 0.2813, 0.4417, 0.0149], ["O", 0.5808, 0.0298, 0.8401], ["N", 0.6012, 0.7092, 0.4268], ["Zr", 0.2754, 0.8177, 0.6533], ["O", 0.7429, 0.5019, 0.8939], ["Zr", 0.9967, 0.7404, 0.4432], ["Zn", 0.3817, 0.9921, 0.4632], ["N", 0.3422, 0.1707, 0.9058], ["O", 0.499, 0.7815, 0.2034], ["O", 0.2227, 0.2382, 0.7097], ["O", 0.1395, 0.8268, 0.5203], ["O", 0.5102, 0.2503, 0.6918], ["Zr", 0.7376, 0.1315, 0.8599], ["O", 0.3437, 0.5923, 0.255], ["Zn", 0.4921, 0.1251, 0.9719], ["Zn", 0.4078, 0.4938, 0.5645], ["O", 0.9835, 0.9149, 0.371], ["Zr", 0.8933, 0.1948, 0.6444], ["N", 0.1077, 0.0587, 0.9358], ["Zr", 0.4045, 0.4924, 0.1221], ["O", 0.3046, 0.474, 0.7734], ["O", 0.0858, 0.4242, 0.8348], ["N", 0.8363, 0.6862, 0.5016], ["O", 0.0442, 0.8664, 0.1148], ["Zr", 0.6529, 0.3813, 0.3345], ["O", 0.7574, 0.4934, 0.6334], ["O", 0.2304, 0.4174, 0.5477], ["Zr", 0.42, 0.7273, 0.3667], ["O", 0.9212, 0.3689, 0.9819], ["O", 0.6421, 0.2248, 0.9776], ["O", 0.3879, 0.7438, 0.7901], ["N", 0.5647, 0.0208, 0.4908], ["Zr", 0.2456, 0.0692, 0.7795], ["O", 0.0438, 0.0875, 0.6794], ["N", 0.2568, 0.3254, 0.3374], ["Zn", 0.5795, 0.5338, 0.8538], ["O", 0.1337, 0.2953, 0.0222], ["O", 0.6117, 0.8075, 0.9663], ["Zr", 0.6942, 0.1699, 0.1496], ["O", 0.9352, 0.6947, 0.2862], ["O", 0.0618, 0.564, 0.4634], ["O", 0.9183, 0.1628, 0.8382], ["Zr", 0.2528, 0.3298, 0.8703], ["O", 0.9347, 0.5802, 0.0557], ["O", 0.3131, 0.8961, 0.0247], ["Zr", 0.0921, 0.4849, 0.0424], ["O", 0.1193, 0.4976, 0.2101]]}, "structure_after_r2scan": {"lattice_angstrom": [[11.365, 0.111, 0.091], [0.111, 11.53, 0.191], [0.091, 0.191, 11.101]], "sites_fractional": [["Zn", 0.6622, 0.91, 0.0917], ["O", 0.1745, 0.681, 0.7098], ["O", 0.8096, 0.9627, 0.8627], ["Zr", 0.0582, 0.9926, 0.5206], ["Zr", 0.8896, 0.4344, 0.7925], ["O", 0.7829, 0.5058, 0.3702], ["N", 0.3137, 0.1103, 0.1965], ["Zr", 0.4051, 0.9414, 0.1696], ["Zr", 0.1421, 0.522, 0.6684], ["O", 0.2365, 0.0076, 0.5852], ["O", 0.4892, 0.3709, 0.2064], ["O", 0.9912, 0.8018, 0.9014], ["N", 0.7503, 0.3393, 0.1787], ["Zr", 0.7969, 0.475, 0.0707], ["N", 0.7233, 0.0953, 0.6606], ["Zr", 0.757, 0.6851, 0.3109], ["Zr", 0.228, 0.2373, 0.5146], ["Zr", 0.5224, 0.8486, 0.8235], ["O", 0.3835, 0.1674, 0.4712], ["O", 0.7961, 0.8397, 0.1706], ["N", 0.9608, 0.5714, 0.6936], ["O", 0.3437, 0.8879, 0.3356], ["N", 0.5352, 0.4319, 0.477], ["Zr", 0.2237, 0.4998, 0.3702], ["Zr", 0.6258, 0.3705, 0.6254], ["O", 0.5592, 0.5363, 0.6998], ["Zn", 0.3381, 0.6029, 0.8775], ["O", 0.7766, 0.0574, 0.2834], ["N", 0.4776, 0.5696, 0.9963], ["O", 0.6013, 0.2082, 0.3235], ["N", 0.646, 0.8059, 0.6881], ["Zr", 0.9938, 0.1927, 0.0048], ["Zr", 0.9243, 0.9783, 0.2068], ["Zr", 0.5322, 0.0873, 0.6675], ["Zr", 0.675, 0.6541, 0.5963], ["Zn", 0.5579, 0.6825, 0.0865], ["Zn", 0.241, 0.1108, 0.0376], ["O", 0.3169, 0.6091, 0.4889], ["O", 0.6966, 0.5974, 0.1658], ["Zr", 0.8982, 0.5019, 0.5123], ["O", 0.8322, 0.1003, 0.0525], ["Zn", 0.9888, 0.7249, 0.7463], ["O", 0.1133, 0.1427, 0.4291], ["O", 0.9625, 0.356, 0.6136], ["Zr", 0.4087, 0.2263, 0.2936], ["Zn", 0.5857, 0.8603, 0.5217], ["O", 0.8927, 0.0936, 0.4967], ["O", 0.0226, 0.1263, 0.1799], ["O", 0.9448, 0.8806, 0.6571], ["Zn", 0.1633, 0.1798, 0.2608], ["Zn", 0.772, 0.9204, 0.6905], ["O", 0.736, 0.2892, 0.4911], ["Zr", 0.7142, 0.1111, 0.4467], ["O", 0.4118, 0.8155, 0.5408], ["N", 0.5533, 0.0392, 0.1227], ["Zn", 0.932, 0.7403, 0.0931], ["O", 0.7684, 0.2987, 0.7512], ["O", 0.1856, 0.6479, 0.9788], ["O", 0.3981, 0.9702, 0.7335], ["O", 0.1753, 0.8947, 0.7972], ["Zr", 0.1602, 0.8215, 0.9791], ["Zr", 0.9814, 0.9735, 0.8233], ["O", 0.2868, 0.4411, 0.9868], ["O", 0.5794, 0.027, 0.8427], ["N", 0.6052, 0.711, 0.432], ["Zr", 0.2714, 0.8192, 0.6527], ["O", 0.7484, 0.5027, 0.8958], ["Zr", 0.9967, 0.7432, 0.4341], ["Zn", 0.382, 0.9909, 0.466], ["N", 0.3418, 0.1655, 0.8978], ["O", 0.5017, 0.7851, 0.21], ["O", 0.2204, 0.2312, 0.703], ["O", 0.1352, 0.8238, 0.5173], ["O", 0.5124, 0.2534, 0.6919], ["Zr", 0.7345, 0.13, 0.8606], ["O", 0.3548, 0.5951, 0.2667], ["Zn", 0.4881, 0.1213, 0.9742], ["Zn", 0.4126, 0.5012, 0.5898], ["O", 0.9778, 0.9169, 0.3687], ["Zr", 0.8902, 0.1954, 0.6403], ["N", 0.1061, 0.0583, 0.9353], ["Zr", 0.3818, 0.4893, 0.1266], ["O", 0.3168, 0.4738, 0.7468], ["O", 0.0967, 0.4278, 0.8247], ["N", 0.838, 0.687, 0.4973], ["O", 0.0473, 0.8662, 0.1172], ["Zr", 0.6485, 0.3855, 0.337], ["O", 0.7641, 0.4926, 0.633], ["O", 0.2104, 0.4112, 0.5402], ["Zr", 0.4234, 0.726, 0.3761], ["O", 0.9284, 0.3717, 0.9763], ["O", 0.6348, 0.2213, 0.9762], ["O", 0.3864, 0.7453, 0.7923], ["N", 0.5617, 0.0208, 0.4939], ["Zr", 0.2407, 0.0657, 0.7799], ["O", 0.0404, 0.0848, 0.6767], ["N", 0.2619, 0.3245, 0.3338], ["Zn", 0.5831, 0.535, 0.8699], ["O", 0.1411, 0.2901, 0.0143], ["O", 0.6027, 0.8063, 0.9728], ["Zr", 0.6922, 0.1735, 0.1503], ["O", 0.9369, 0.6957, 0.2774], ["O", 0.0651, 0.5687, 0.4563], ["O", 0.9157, 0.1617, 0.8354], ["Zr", 0.2612, 0.3266, 0.8545], ["O", 0.9466, 0.5766, 0.0609], ["O", 0.3151, 0.8928, 0.0266], ["Zr", 0.101, 0.4826, 0.0286], ["O", 0.163, 0.495, 0.1915]]}, "run_times": ["r²SCAN and HSE06 on the channel's crystal in our DFT code (8 atoms): 8 s on 16 vCPUs (Intel Xeon).", "melt, quench and vibrations of the glass with PET-MAD, 6 runs (109 atoms): 2,217 to 3,262 s each on 4 vCPUs (AMD EPYC).", "r²SCAN relaxation of the glass in our DFT code, 6 runs (109 atoms): 235 to 1,387 s each on 16 vCPUs (AMD EPYC, Intel Xeon).", "levels of the glass in our DFT code, once with HSE06 and twice with dielectric-dependent PBE0, 6 runs (109 atoms): 264 to 502 s each on 16 vCPUs (AMD EPYC, Intel Xeon).", "melt and quench of the insulator on the channel with PET-MAD, 10 runs (281 atoms): 1,092 to 2,116 s each on 16 vCPUs (AMD EPYC, Intel Xeon).", "r²SCAN relaxation of the stack in our DFT code, 10 runs (377 atoms): 192 to 466 s each on 16 vCPUs (AMD EPYC, Intel Xeon)."]}